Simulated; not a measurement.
{"formula": "Sb3TeI4Cl3", "space_group": "P3m1", "property": "relaxed structure and formation energy", "method": {"name": "r²SCAN+rVV10", "program": "our DFT code", "known_error": "On layered crystals in our tests, it missed measured formation enthalpies by 0.08 eV per atom and volumes by 1.9% on average. Its competing phases and elements may have used any of our builds. Put on one zero, their energies agreed within 0.13 meV per atom in nine of ten, but about one magnetic run in fifty ended in another state."}, "notes": ["A learned potential took the relaxation's first steps, and DFT finished it. No distortion of lower symmetry was looked for, except any that an order of spins or orbitals brings, so the crystal may be unstable against one.", "The values with spin–orbit coupling rest on a further run, with no atom moved. All the others leave it out. In our tests on six compounds, our DFT code and VASP differed by 0.01 eV per atom on average in the coupling's effect on the formation energy.", "The hull is built from a list of measured and predicted phases of these elements, in the same method. Most of those were relaxed by a learned potential and then loosely by DFT, which in a few left the potential's cell as it was.", "A label such as I1 counts that element's sites, in the structure's order.", "Our list of phases has no other structure of this formula, so none was compared.", "The gap of a halide in r²SCAN+rVV10 is typically 25 to 35% too narrow, by our tests.", "With spin–orbit coupling a gap in r²SCAN+rVV10 is usually too narrow, so it needn't be nearer the real one than the gap without."], "values": {"formation_energy_eV_per_atom": -0.553, "energy_above_hull_meV_per_atom": 52, "cohesive_energy_eV_per_atom": 2.43, "band_gap_eV": 1.84, "gap_is_direct": false, "least_direct_gap_eV": 2.15, "density_g_per_cm3": 4.53, "volume_Å3_per_atom": 36.87, "magnetic_order": "none", "formation_energy_with_spin_orbit_eV_per_atom": -0.54, "band_gap_with_spin_orbit_eV": 1.56, "least_direct_gap_with_spin_orbit_eV": 1.87, "dimensions_of_bonding": 2, "is_polar": true, "nearest_neighbours_Å": {"Sb–Cl": 2.7, "Sb–Te": 2.96, "Sb–I": 3.02}, "neighbours": {"Sb": "2 Cl at 2.70 Å, 1 Te at 2.96 Å and 3 I (2 at 3.02 and 1 at 3.20 Å) [SbCl₂TeI₃ octahedron]", "Te": "3 Sb at 2.96 Å", "I1": "3 Sb at 3.20 Å", "I2": "2 Sb at 3.02 Å (93° apart)", "Cl": "2 Sb at 2.70 Å (95° apart)"}, "shortest_distances_of_other_pairs_Å": {"Sb–Sb": 3.99}, "lowest_mixture_of_other_formulas": [{"formula": "SbCl3", "space_group": "Pnma", "share_of_atoms": 0.364, "formation_energy_eV_per_atom": -1.099, "structure_is_from": "the Materials Project"}, {"formula": "SbI3", "space_group": "R-3", "share_of_atoms": 0.364, "formation_energy_eV_per_atom": -0.367, "structure_is_from": "the Materials Project"}, {"formula": "SbTeI", "space_group": "C2/m", "share_of_atoms": 0.273, "formation_energy_eV_per_atom": -0.262, "structure_is_from": "the Materials Project"}], "energy_above_that_mixture_meV_per_atom": 52}, "structure": {"cell": {"a": 8.371, "c": 6.684}, "sites": [["Sb", "3d", 0.159, 0.841, 0], ["Te", "1a", 0, 0, 0.2771], ["I", "1b", "1/3", "2/3", 0.7062], ["I", "3d", 0.5064, 0.4936, 0.249], ["Cl", "3d", 0.8505, 0.1495, 0.7735]], "relaxed_in": "r²SCAN+rVV10", "before_relaxation": {"source": "a calculated one, made by putting other elements into a structure from the Materials Project or the Crystallography Open Database and relaxing it with the learned potential PET-OMat", "space_group": "P3m1", "cell": {"a": 8.53, "c": 7.521}, "sites": [["Sb", "3d", 0.1585, 0.8415, 0], ["Te", "1a", 0, 0, 0.2466], ["I", "1b", "1/3", "2/3", 0.7339], ["I", "3d", 0.5014, 0.4986, 0.2265], ["Cl", "3d", 0.8527, 0.1473, 0.8041]]}}, "notes_on_the_results": {"notes": ["Through its 1 Te, 3 I and 2 Cl, Sb shares edges with 4 Sb.", "The strongest bonds, judged by their lengths, form layers, and the shortest contact between those is I–I at 3.95 Å.", "The formation energy is relative to rhombohedral Sb, trigonal Te, solid I₂ and Cl₂ molecules.", "No moments survive from a start with parallel spins.", "The band gap is indirect, from H to A. The least direct gap lies at a point near k = (0, 0.33, 0.22). Here k is in the reciprocal axes of the conventional cell."]}, "run_times": {"relaxation_and_ground_state": ["The learned potential PET-MAD, first guess at the structure, which DFT may not use (11 atoms): 19 s on 4 vCPUs (AMD EPYC).", "Our DFT code, r²SCAN+rVV10 single point, 2 runs (11 atoms): 18 s (18 k-points) and 58 s (36 k-points, spin-polarised) on 4 vCPUs (Intel Xeon).", "Our DFT code, r²SCAN+rVV10 relaxation, 2 runs (11 atoms): 14 s (150 k-points, 2 steps) and 19 s (36 k-points, 8 steps) on 16 vCPUs (Intel Xeon).", "Our DFT code, r²SCAN+rVV10 single point with band energies, 2 runs (11 atoms, 36 k-points): 15 s (bands at 45 k-points) and 18 s (bands at 50 k-points) on 16 vCPUs (Intel Xeon).", "Our DFT code, r²SCAN+rVV10 single point with band energies (11 atoms, 36 k-points, bands at 15 k-points): 37 s on 4 vCPUs (Intel Xeon).", "Our DFT code, r²SCAN+rVV10+SOC single point with band energies, 2 runs (11 atoms, 18 k-points): 24 s (bands at 11 k-points) and 25 s (with a search for the band edges over many further k-points) on 16 vCPUs (Intel Xeon).", "Together these used 39 vCPU-minutes."]}}